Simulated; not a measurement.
{"formula": "SrAgAlF6", "space_group": "P-31c", "property": "point defect", "of": {"defect": "Al vacancy"}, "method": {"name": "r²SCAN supercell at one k-point, searched from several starting structures in PBEsol, corrected for its size, and set against HSE06's band edges", "program": "VASP 6.6.1, with our DFT code for the band edges and the permittivity, and pydefect 0.10.1 for the correction"}, "notes": ["The remaining notes are on the crystal's structure and ground state.", "r²SCAN puts Cu's and Ag's filled d levels too high, so such a compound's gap is typically 1 to 2 eV too narrow, and can close."], "caution": "Some of these results are doubtful; see the notes after them.", "structure": {"cell": {"a": 5.661, "c": 9.487}, "sites": [["Ag", "2c", "1/3", "2/3", 0.25], ["Sr", "2b", 0, 0, 0], ["Al", "2d", "2/3", "1/3", 0.25], ["F", "12i", 0.0791, 0.3972, 0.6395]], "relaxed_in": "r²SCAN", "starting_structure": "a calculated one from the Open Quantum Materials Database"}, "values": {"stable_charges": null, "transition_levels": null, "formation_energy_with_fermi_level_at_valence_band_top_eV": null, "formation_energy_with_fermi_level_in_mid_gap_eV": null}, "ground_state": {"method": "r²SCAN", "program": "our DFT code", "energy_above_hull_meV_per_atom": 45, "magnetic_order": "none"}, "notes_on_the_results": {"notes": ["By its imaginary polar vibration the perfect crystal would distort at 0 K, and these numbers are for the undistorted form.", "Charges from +1 to −3 were calculated, in a supercell of 54 atoms whose images lie 9.8 Å apart. There, at one mean-value k-point, away from Γ, VASP relaxed 27 defect structures with PBEsol, and then, with r²SCAN, the best at each charge that the defect held. A relaxation stops, often at its first step in the second functional, once it is predicted to gain under 4 meV more in the first or 8 meV in the second, and that gain is counted. One that runs out of steps may have up to 50 meV left. The size correction (after Kumagai and Oba) uses a static permittivity taken as 7 to 37 by axis. In our DFT code's perturbation theory with r²SCAN a polar vibration is imaginary, at 47i cm⁻¹, so the crystal has no static permittivity of its own, and that vibration is taken as real and very soft.", "The band edges are HSE06's, by our DFT code, 5.1 eV apart. Aligned by the mean electrostatic potential, HSE06's valence-band top lies 1.12 eV below r²SCAN's, and its conduction-band bottom 0.51 eV above r²SCAN's, whose gap is 3.49 eV with the supercell's settings. Unless it is said below, a deep level stays put while those edges move, so its depth changes by that edge's shift.", "The defect's levels aren't settled, since at a charge of +1 and −1 a run didn't finish or didn't settle, and at a charge of −2 and −3 the whole cell rearranged. Started from the same rearrangement, the perfect supercell gains nothing that matters in PBEsol, so the rearrangement is the defect's own, and reaches too far for this cell.", "The study goes on without counting those runs of the defect, so none of the numbers below is settled. That leaves no calculated state at a charge of +1, −2 and −3, though one there may be stable. It may lie far lower, so any formation energy below may be far too high, and any charge beyond those that were calculated is a guess. As the Fermi level rises through the gap, the defect's charge goes from 0 to −1. (0/−1) lies 0.49 eV above the valence-band top and 4.63 eV below the conduction-band bottom.", "At a charge of −1, one Ag atom nearby moves 2.5 Å, into the empty site, and then has 4 F at 2.07 Å. At a charge of 0, with one unpaired electron and 59% of the atoms' spin on three Ag, its 6 nearest F (at first 1.82 Å away) move about 0.5 Å outwards.", "Formation energy, not settled: 0.02 eV with the Fermi level in mid-gap (2.09 eV at the valence-band top and −2.54 eV at the conduction-band bottom), under the conditions of growth that favour the defect most, with a chemical potential, counted from the element at 0 K, of −10.48 eV for Al, in equilibrium with solid SrF₂ from the Materials Project, solid Ag₂AlF₅ from Alexandria, solid SrAlF₅ from the Materials Project and solid SrAgF₄ (structure by analogy). Under the conditions that favour it least, it costs 1.22 eV more. Where the energy is below zero, the defect would form until it had moved the Fermi level. These energies put the crystal 45 meV per atom above its competing phases of other formulas, so it is taken as level with them, which narrows the chemical potentials' range or fixes them.", "At a charge of 0 the defect can capture an electron from the conduction-band bottom, which frees 4.63 eV. Its luminescence isn't settled, since its levels aren't, so these numbers are only for information. The atoms then rearrange, by 28.3 amu^½ Å in mass-weighted distance, and give 3.05 eV to phonons, so the emission peaks at 1.58 eV. Of that relaxation, 0.96 eV is the correction for the cell's size, mostly for the ions' polarisation beyond it. The motion and its forces are only those within the cell. An atom moves by 1.5 Å or more, so that distance is too long if a like site lies nearer. By the forces that set off that motion, the phonons' mean energy is 26 meV, and so the Huang–Rhys factor is 119. That makes the band 0.66 eV wide at half its height in the cold, and 0.97 eV at 300 K. The two states' parabolas cross 0.21 eV up, which is the classical barrier to capture without light. Any error in HSE06's gap passes into these energies.", "At a charge of +1, −1, −2 and −3 at least one starting structure didn't settle, or rearranged the whole cell, and is left out. At a charge of −1 or above, the vacancy's holes can bond the anions around it in many ways. So further starting structures brought those anions together, or moved one towards the empty site. The most promising new structures, if any, were also relaxed in r²SCAN, and count where it finds them clearly lower. A still lower one isn't ruled out. The spin isn't settled, since with three unpaired electrons the charge of 0 lies only about 0.01 eV higher than with one. Not every starting structure settled in the search for a distortion that traps a hole at a charge of −1, so a lower state at a charge of 0 may have been missed. (0/−1) lies inside r²SCAN's own valence band, and is in the gap only if it really stays put while that edge moves to HSE06's.", "These further numbers aren't settled. States at a charge of −2 and −3 aren't counted, since the whole cell rearranged. If they are counted, then by r²SCAN's own states, at 0, −1, −2 and −3, (−1/−2) lies 1.16 eV above the valence-band top, and (−2/−3) lies 2.06 eV above the valence-band top. The formation energy in mid-gap is then −1.88 eV, under the conditions of growth that favour the defect most.", "Each charge's spin was chosen at a k-point that splits degenerate levels, and in PBEsol unless another came close there, so a higher one may be the true one. At a charge of −1 it has in effect become Ag on Al's site beside a vacancy of Ag. No barrier to that change was calculated, so a plain vacancy may persist, with other levels. Only the nearest neighbours are listed, so longer bonds may be left out."], "on_the_method": {"known_error": "This sort of defect wasn't checked systematically, but donors' levels deeper than 0.1 eV were 0.4 eV from measured ones on average, and anion vacancies' 0.6 eV; formation energies were 0.5 eV off for Schottky and Frenkel pairs, nearly all in halides, and a like calculation of neutral oxygen vacancies was 0.8 eV off."}}, "run_times": {"this_property": ["Our DFT code, r²SCAN single point (18 atoms, 48 k-points): 10 s on 4 vCPUs (Intel Xeon).", "Our DFT code, HSE06 single point (18 atoms, 32 k-points): 31 s on 16 vCPUs (Intel Xeon).", "Our DFT code, r²SCAN single point with band energies (18 atoms, 75 k-points, bands at 4 k-points): 10 s on 4 vCPUs (Intel Xeon).", "Our DFT code, r²SCAN DFPT Γ-point phonons, permittivity and Born charges with their ground state (18 atoms, 48 k-points, further k-points of its own for the field's response): 83 s on 16 vCPUs (Intel Xeon).", "pydefect, finite-size charge corrections, 22 runs: 2 to 3 s each on 4 vCPUs, summing to 47 s.", "Its runs, timed or not, include those on the perfect crystal, and any on an element, but not those behind its hull of competing phases."]}}